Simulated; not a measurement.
{"formula": "Ba2Hf3O8", "space_group": "C2/m", "property": "orbital make-up of the electronic states", "method": {"name": "r²SCAN, with Löwdin's projections of the states", "program": "our DFT code", "known_error": "In our tests on 61 crystals, our DFT code and VASP agreed within 0.05 eV on a centre and 1 point on a share nine times in ten, but another choice of orbitals often changes a share by 10 to 60% of itself, and typically moves a centre by 0.1 eV, or by 0.3 for an early metal's d and 0.7 for a metal's p."}, "notes": ["Our DFT code projects the states on free atoms' orbitals, made orthogonal by Löwdin's method, and our own script averages over energy, so counts and shares are approximate.", "A shell's centre is the mean energy of the middle 80% of its filled states, over all its element's atoms, and its marks are the means around their 10% and 90% points. Its count includes its share of the bonds, so a formally empty shell has one too.", "What a shell has below the lowest energy that is counted, as in the 2s bands of N, O and F, is left out, so its count can be short.", "Energies are from the valence-band top, and states are counted down to −12 eV, or −17 for Ba 5p. A shell may have gaps between its marks, so its centre is a mean and needn't be a level. Weight in a distant band can pull a mark far out, and the centre too.", "The shares of the highest filled and the lowest empty state are means over any states that are degenerate with them. Those within 0.3 eV can differ, since a flatter band nearby can outweigh that state.", "The rest of the states lies in shells that aren't named, such as most elements' outer s, or in no orbital, as between the atoms. At the lowest empty state it is so large that the named shells are a poor description. Most metals' empty p shells aren't projected on, so their neighbours' counts and shares take in part of that weight.", "The empty d shell of Ba is projected on for the shares, and not for the counts.", "The d shell of Ba is wide enough to take in part of the neighbours' states, so its weight in the filled states can be too high.", "These states are calculated without spin–orbit coupling, which would split Ba 5p and Hf 5d.", "The remaining notes are on the crystal's structure and ground state.", "The gap in r²SCAN is typically 20 to 30% too narrow, by our tests."], "structure": {"cell": {"a": 12.556, "b": 6.561, "c": 5.521, "beta": 110.33}, "sites": [["Ba", "4i", 0.2811, 0, 0.8343], ["Hf", "2a", 0, 0, 0], ["Hf", "4h", 0, 0.2616, 0.5], ["O", "4i", 0.0907, 0, 0.402], ["O", "4i", 0.3995, 0, 0.5268], ["O", "8j", 0.0947, 0.2153, 0.8855]], "relaxed_in": "r²SCAN", "starting_structure": "a calculated one from the Alexandria database"}, "values": {"filled_shells": {"Ba 5p": {"electrons_per_atom": 5.9, "centre_eV": -10.08, "lower_mark_eV": -10.3, "upper_mark_eV": -8.7}, "Hf 5d": {"electrons_per_atom": 1.7, "centre_eV": -2.63, "lower_mark_eV": -3.5, "upper_mark_eV": -1.4}, "O 2p": {"electrons_per_atom": 5.1, "centre_eV": -1.67, "lower_mark_eV": -3.3, "upper_mark_eV": -0.3}}, "shares_within_0.3_eV_of_the_valence_band_top_percent": {"O 2p": 93, "Ba 5d": 2, "Hf 5d": 1, "the rest": 4}, "shares_within_0.3_eV_of_the_conduction_band_bottom_percent": {"Hf 5d": 61, "O 2p": 11, "Ba 5d": 10, "the rest": 19}, "shares_of_the_highest_filled_state_percent": {"O 2p": 93, "Ba 5d": 1, "Hf 5d": 1, "the rest": 5}, "shares_of_the_lowest_empty_state_percent": {"Hf 5d": 35, "O 2p": 9, "Ba 5d": 6, "the rest": 50}}, "ground_state": {"method": "r²SCAN", "program": "our DFT code", "energy_above_hull_meV_per_atom": 104, "magnetic_order": "none"}, "notes_on_the_results": {"notes": ["The highest energy at which Ba 5p holds most of the states is −9.88 eV, with no empty range between that and the next filled states."]}, "run_times": {"this_property": ["Our DFT code, r²SCAN single point with density of states, 2 runs (13 atoms, 5×5×5 k-mesh, 1,100-point k-mesh for the density of states): 42 to 85 s each on 16 vCPUs.", "Of these, the runs added for the analysis of the shells (methods run: r²SCAN) used 11 vCPU-minutes.", "Of these, the runs added for the analysis of the band edges (methods run: r²SCAN) used 23 vCPU-minutes.", "A calculation may also rest on runs that weren't added for it."]}}